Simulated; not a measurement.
{"series": "Scattering at the faces of LuSi (CrB type), flat and bare", "what_changes": "the face", "about": "These values are gathered from the members' own records, and the series may have further members that aren't given here. A pair of members is compared in the methods that have both. The methods disagree on it if two put it in opposite orders, each by more than any stated margin, and it's otherwise too close to tell if one is within that margin. Signs are counted likewise. A percentage is null where the mean size is within the margin. Agreement between methods doesn't show that they're right.", "quantities": [{"quantity": "drift_lost", "methods_and_checks": ["Plane-wave PAW DFT in the DFT code gave the probabilities with which the face reflects each Bloch state at the Fermi level of a half-infinite crystal into each other one. Boltzmann's equation then gave what that costs a current along the face, with the crystal's own band velocities and one mean free path for all states. Nothing is fitted. Each face is flat, and was relaxed in r²SCAN in its smallest repeat. All methods share those structures. Faces and their endings were chosen by their geometry, and not by their energies. drift_lost is 0 for a face that keeps every electron's velocity along it, and 1 for a diffuse one, and it passes 1 where electrons are turned back. One minus it is the specularity that gives a thick film the same resistivity under Fuchs' boundary condition on this crystal's own Fermi surface. That isn't the one that the free-electron formula would fit, nor the share that keeps its wavevector. The added resistivity times the thickness is for one such face on a film that is much thicker than the mean free path, and doesn't depend on that path. Both are means over the current's directions in the face, unless one is named. A point defect's cross-section is the rise in drift_lost over the flat bare face's, times the area for each defect. The atoms are frozen. Left out are roughness on scales beyond the cell, any conduction by surface states or by a covering layer itself, collisions while an electron lingers at the face, and a thin film's own quantised bands. This method missed its lab check. The main method differed from 14 measured rises in resistivity of thin single-crystal films, of 6 elemental metals, by a factor of 1.8 on average (all too low), with a guessed roughness or cover and the other face diffuse. In the one magnet it was over fourfold too low. It differed from 12 measured effects of covering or roughening a face by a factor of 2.0 on average, and on differences between one metal's covers did hardly better than predicting none. Nearly all of those measurements are from one laboratory. No compound has a firm check. Earlier calculations of scattering at faces missed too. For adsorbates in eight small cells, a cutoff of 570 eV, a thicker slab and a denser self-consistent mesh each moved drift_lost by at most 1.5%, four times the summed k-points by at most 3% (but one bare face's by 7%), and a deeper and finer relaxation by at most 6%. Cells 1.5 times as wide moved it by at most 3% for four rough faces and by +13% for an oxidised one, and raised four lone adsorbates' cross-sections by 0 to 23%. A smearing of 0.2 eV can itself change a face's reflections. Quantum wave packets, in tight-binding models fitted to DFT, were run on wide unrelaxed films 4 to 10 nm thick, with a lifetime of 15 fs. Their rise over the bulk's resistivity was the following multiple of this model's for the same finite film: 1.07 to 1.4 for rough Cu(111) and Cu(100), 1.4 to 1.6 for rough Rh(111), 1.6 to 2.4 for rough Mo(100), 0.8 to 0.9 for flat Cu(111), 1.2 to 1.3 for flat Rh(111), and 1.6 to 1.9 for flat Mo(100). On flat Cu(100) they gave a rise of 2 to 4%, where this model gives under 0.5%."], "members": [{"member": "LuSi(010), ending in Lu that lies 0.63 Å above the next layer, of Si", "r²SCAN": 0.058, "PBEsol": 0.067, "LAK": 0.045}, {"member": "LuSi(110), ending in Si that lies 0.60 Å above the next layer, of Si", "r²SCAN": 0.639, "PBEsol": 0.606, "LAK": 0.646}], "agreement": {"margin": 0.02, "all methods": {"on_each_member's_sign": {"agree": 2, "disagree": 0}, "on_each_pair's_order": {"agree": 1, "disagree": 0}}, "PBEsol against r²SCAN": {"on_each_member's_sign": {"agree": 2, "disagree": 0}, "on_each_pair's_order": {"agree": 1, "disagree": 0}, "mean_difference": -0.012, "mean_absolute_difference_as_percent_of_the_mean_size": 6.0, "mean_absolute_difference_in_changes_between_members_as_percent_of_their_mean_size": 7.2}, "LAK against r²SCAN": {"on_each_member's_sign": {"agree": 2, "disagree": 0}, "on_each_pair's_order": {"agree": 1, "disagree": 0}, "mean_difference": -0.003, "mean_absolute_difference_as_percent_of_the_mean_size": 2.9, "mean_absolute_difference_in_changes_between_members_as_percent_of_their_mean_size": 3.4}}}, {"quantity": "one face's added resistivity times the film's thickness, in µΩ cm nm", "methods_and_checks": ["Plane-wave PAW DFT in the DFT code gave the probabilities with which the face reflects each Bloch state at the Fermi level of a half-infinite crystal into each other one. Boltzmann's equation then gave what that costs a current along the face, with the crystal's own band velocities and one mean free path for all states. Nothing is fitted. Each face is flat, and was relaxed in r²SCAN in its smallest repeat. All methods share those structures. Faces and their endings were chosen by their geometry, and not by their energies. drift_lost is 0 for a face that keeps every electron's velocity along it, and 1 for a diffuse one, and it passes 1 where electrons are turned back. One minus it is the specularity that gives a thick film the same resistivity under Fuchs' boundary condition on this crystal's own Fermi surface. That isn't the one that the free-electron formula would fit, nor the share that keeps its wavevector. The added resistivity times the thickness is for one such face on a film that is much thicker than the mean free path, and doesn't depend on that path. Both are means over the current's directions in the face, unless one is named. A point defect's cross-section is the rise in drift_lost over the flat bare face's, times the area for each defect. The atoms are frozen. Left out are roughness on scales beyond the cell, any conduction by surface states or by a covering layer itself, collisions while an electron lingers at the face, and a thin film's own quantised bands. This method missed its lab check. The main method differed from 14 measured rises in resistivity of thin single-crystal films, of 6 elemental metals, by a factor of 1.8 on average (all too low), with a guessed roughness or cover and the other face diffuse. In the one magnet it was over fourfold too low. It differed from 12 measured effects of covering or roughening a face by a factor of 2.0 on average, and on differences between one metal's covers did hardly better than predicting none. Nearly all of those measurements are from one laboratory. No compound has a firm check. Earlier calculations of scattering at faces missed too. For adsorbates in eight small cells, a cutoff of 570 eV, a thicker slab and a denser self-consistent mesh each moved drift_lost by at most 1.5%, four times the summed k-points by at most 3% (but one bare face's by 7%), and a deeper and finer relaxation by at most 6%. Cells 1.5 times as wide moved it by at most 3% for four rough faces and by +13% for an oxidised one, and raised four lone adsorbates' cross-sections by 0 to 23%. A smearing of 0.2 eV can itself change a face's reflections. Quantum wave packets, in tight-binding models fitted to DFT, were run on wide unrelaxed films 4 to 10 nm thick, with a lifetime of 15 fs. Their rise over the bulk's resistivity was the following multiple of this model's for the same finite film: 1.07 to 1.4 for rough Cu(111) and Cu(100), 1.4 to 1.6 for rough Rh(111), 1.6 to 2.4 for rough Mo(100), 0.8 to 0.9 for flat Cu(111), 1.2 to 1.3 for flat Rh(111), and 1.6 to 1.9 for flat Mo(100). On flat Cu(100) they gave a rise of 2 to 4%, where this model gives under 0.5%."], "members": [{"member": "LuSi(010), ending in Lu that lies 0.63 Å above the next layer, of Si", "r²SCAN": 2.41, "PBEsol": 2.6, "LAK": 1.84}, {"member": "LuSi(110), ending in Si that lies 0.60 Å above the next layer, of Si", "r²SCAN": 17.9, "PBEsol": 16.41, "LAK": 18.1}], "agreement": {"margin": 0.3, "all methods": {"on_each_member's_sign": {"agree": 2, "disagree": 0}, "on_each_pair's_order": {"agree": 1, "disagree": 0}}, "PBEsol against r²SCAN": {"on_each_member's_sign": {"agree": 2, "disagree": 0}, "on_each_pair's_order": {"agree": 1, "disagree": 0}, "mean_difference": -0.65, "mean_absolute_difference_as_percent_of_the_mean_size": 8.3, "mean_absolute_difference_in_changes_between_members_as_percent_of_their_mean_size": 10.8}, "LAK against r²SCAN": {"on_each_member's_sign": {"agree": 2, "disagree": 0}, "on_each_pair's_order": {"agree": 1, "disagree": 0}, "mean_difference": -0.185, "mean_absolute_difference_as_percent_of_the_mean_size": 3.8, "mean_absolute_difference_in_changes_between_members_as_percent_of_their_mean_size": 5.0}}}]}